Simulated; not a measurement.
{"series": "Core levels after adsorption of SnCl4 on α-Al₂O₃(0001)", "what_changes": "how the surface is ended", "about": "These values are gathered from the members' own records, and the series may have further members that aren't given here. A pair of members is compared in the methods that have both. The methods disagree on it if two put it in opposite orders, each by more than any stated margin, and it's otherwise too close to tell if one is within that margin. Signs are counted likewise. A percentage is null where the mean size is within the margin. Agreement between methods doesn't show that they're right.", "quantities": [{"quantity": "Sn 3d5/2 binding energy from the clean face's vacuum level, in eV", "methods_and_checks": ["Plane-wave PAW DFT in VASP 6.6.1, as the difference of total energies with and without a core hole, corrected on a surface for the hole's periodic images. Each functional takes the same structure, which r²SCAN+rVV10 in our DFT code relaxed, mostly from a learned potential's proposal. Each element's binding energies are tied to one measured line, so the functionals' agreement on their size shows little, and it's their changes between members that test them. The runs have a frozen core, and on our test molecules r²SCAN's 2p shifts of Al, Si, P and S were on average 6 to 7% larger than all-electron PySCF's, by up to 0.6 eV, and some metals' were off by as large a share or more. A small shift whose initial- and final-state parts nearly cancel can be off by a larger one. A member with unlike atoms of an element gives the sort that its note names. Unless the quantity names an element, that atom can be of another element from one member to the next, as the one that binds comes first. Outside metals each face has its own zero, its vacuum level, so a change of binding energy between faces includes that of their potentials, and spectra wouldn't show it as it stands. Members can differ in their site and coverage, and their own records have the known errors."], "members": [{"member": "bare α-Al₂O₃(0001)", "note": "3d5/2 of Sn in SnCl4, bonded to 4 Cl, and to 2 O of the surface; its own record has a doubt; its sort is unchecked against measurements. Its energy was slow to settle, probably as electrons drifted into a level that the hole pulls down, so every functional's value may include some or all of that transfer.", "r²SCAN": 493.23, "HSE06": 493.45, "PBEsol": 492.87}, {"member": "hydroxylated α-Al₂O₃(0001), with 15.3 bridging OH per nm²", "note": "3d5/2 of Sn in SnCl4, bonded to 4 Cl, and to 3 O of the surface; its own record has a doubt; its sort is unchecked against measurements. Its energy was slow to settle, probably as electrons drifted into a level that the hole pulls down, so every functional's value may include some or all of that transfer.", "r²SCAN": 491.72, "HSE06": 491.86, "PBEsol": 491.37}], "agreement": {"margin": 0.1, "all methods": {"on_each_member's_sign": {"agree": 2, "disagree": 0}, "on_each_pair's_order": {"agree": 1, "disagree": 0}}, "HSE06 against r²SCAN": {"on_each_member's_sign": {"agree": 2, "disagree": 0}, "on_each_pair's_order": {"agree": 1, "disagree": 0}, "mean_difference": 0.18, "mean_absolute_difference_as_percent_of_the_mean_size": 0.0, "mean_absolute_difference_in_changes_between_members_as_percent_of_their_mean_size": 5.3}, "PBEsol against r²SCAN": {"on_each_member's_sign": {"agree": 2, "disagree": 0}, "on_each_pair's_order": {"agree": 1, "disagree": 0}, "mean_difference": -0.355, "mean_absolute_difference_as_percent_of_the_mean_size": 0.1, "mean_absolute_difference_in_changes_between_members_as_percent_of_their_mean_size": 0.7}}}, {"quantity": "shift from free SnCl4's Sn bonded to 4 Cl, in eV", "methods_and_checks": ["Plane-wave PAW DFT in VASP 6.6.1, as the difference of total energies with and without a core hole, corrected on a surface for the hole's periodic images. Each functional takes the same structure, which r²SCAN+rVV10 in our DFT code relaxed, mostly from a learned potential's proposal. Each element's binding energies are tied to one measured line, so the functionals' agreement on their size shows little, and it's their changes between members that test them. The runs have a frozen core, and on our test molecules r²SCAN's 2p shifts of Al, Si, P and S were on average 6 to 7% larger than all-electron PySCF's, by up to 0.6 eV, and some metals' were off by as large a share or more. A small shift whose initial- and final-state parts nearly cancel can be off by a larger one. A member with unlike atoms of an element gives the sort that its note names. Unless the quantity names an element, that atom can be of another element from one member to the next, as the one that binds comes first. Outside metals each face has its own zero, its vacuum level, so a change of binding energy between faces includes that of their potentials, and spectra wouldn't show it as it stands. Members can differ in their site and coverage, and their own records have the known errors."], "members": [{"member": "bare α-Al₂O₃(0001)", "note": "3d5/2 of Sn in SnCl4, bonded to 4 Cl, and to 2 O of the surface; counted from free SnCl4's Sn bonded to 4 Cl; its own record has a doubt; its sort is unchecked against measurements. Its energy was slow to settle, probably as electrons drifted into a level that the hole pulls down, so every functional's value may include some or all of that transfer.", "r²SCAN": -1.76, "HSE06": -1.61, "PBEsol": -1.85}, {"member": "hydroxylated α-Al₂O₃(0001), with 15.3 bridging OH per nm²", "note": "3d5/2 of Sn in SnCl4, bonded to 4 Cl, and to 3 O of the surface; counted from free SnCl4's Sn bonded to 4 Cl; its own record has a doubt; its sort is unchecked against measurements. Its energy was slow to settle, probably as electrons drifted into a level that the hole pulls down, so every functional's value may include some or all of that transfer.", "r²SCAN": -3.28, "HSE06": -3.2, "PBEsol": -3.35}], "agreement": {"margin": 0.1, "all methods": {"on_each_member's_sign": {"agree": 2, "disagree": 0}, "on_each_pair's_order": {"agree": 1, "disagree": 0}}, "HSE06 against r²SCAN": {"on_each_member's_sign": {"agree": 2, "disagree": 0}, "on_each_pair's_order": {"agree": 1, "disagree": 0}, "mean_difference": 0.115, "mean_absolute_difference_as_percent_of_the_mean_size": 4.6, "mean_absolute_difference_in_changes_between_members_as_percent_of_their_mean_size": 4.6}, "PBEsol against r²SCAN": {"on_each_member's_sign": {"agree": 2, "disagree": 0}, "on_each_pair's_order": {"agree": 1, "disagree": 0}, "mean_difference": -0.08, "mean_absolute_difference_as_percent_of_the_mean_size": 3.2, "mean_absolute_difference_in_changes_between_members_as_percent_of_their_mean_size": 1.3}}}, {"quantity": "Cl 2p3/2 binding energy from the clean face's vacuum level, in eV", "methods_and_checks": ["Plane-wave PAW DFT in VASP 6.6.1, as the difference of total energies with and without a core hole, corrected on a surface for the hole's periodic images. Each functional takes the same structure, which r²SCAN+rVV10 in our DFT code relaxed, mostly from a learned potential's proposal. Each element's binding energies are tied to one measured line, so the functionals' agreement on their size shows little, and it's their changes between members that test them. The runs have a frozen core, and on our test molecules r²SCAN's 2p shifts of Al, Si, P and S were on average 6 to 7% larger than all-electron PySCF's, by up to 0.6 eV, and some metals' were off by as large a share or more. A small shift whose initial- and final-state parts nearly cancel can be off by a larger one. A member with unlike atoms of an element gives the sort that its note names. Unless the quantity names an element, that atom can be of another element from one member to the next, as the one that binds comes first. Outside metals each face has its own zero, its vacuum level, so a change of binding energy between faces includes that of their potentials, and spectra wouldn't show it as it stands. Members can differ in their site and coverage, and their own records have the known errors."], "members": [{"member": "bare α-Al₂O₃(0001)", "note": "2p3/2 of Cl in SnCl4, bonded to Sn, and to Al of the surface; the mean of 2 at 204.30 and 1 at 205.13 in r²SCAN; its own record has a doubt; its sort is unchecked against measurements", "r²SCAN": 204.58, "HSE06": 204.58, "PBEsol": 204.55}, {"member": "hydroxylated α-Al₂O₃(0001), with 15.3 bridging OH per nm²", "note": "2p3/2 of Cl in SnCl4, bonded to Sn; its sort is unchecked against measurements", "r²SCAN": 202.33, "HSE06": 202.31, "PBEsol": 202.37}], "agreement": {"margin": 0.1, "all methods": {"on_each_member's_sign": {"agree": 2, "disagree": 0}, "on_each_pair's_order": {"agree": 1, "disagree": 0}}, "HSE06 against r²SCAN": {"on_each_member's_sign": {"agree": 2, "disagree": 0}, "on_each_pair's_order": {"agree": 1, "disagree": 0}, "mean_difference": -0.01, "mean_absolute_difference_as_percent_of_the_mean_size": 0.0, "mean_absolute_difference_in_changes_between_members_as_percent_of_their_mean_size": 0.9}, "PBEsol against r²SCAN": {"on_each_member's_sign": {"agree": 2, "disagree": 0}, "on_each_pair's_order": {"agree": 1, "disagree": 0}, "mean_difference": 0.005, "mean_absolute_difference_as_percent_of_the_mean_size": 0.0, "mean_absolute_difference_in_changes_between_members_as_percent_of_their_mean_size": 3.1}}}, {"quantity": "shift from free SnCl4's Cl bonded to Sn, in eV", "methods_and_checks": ["Plane-wave PAW DFT in VASP 6.6.1, as the difference of total energies with and without a core hole, corrected on a surface for the hole's periodic images. Each functional takes the same structure, which r²SCAN+rVV10 in our DFT code relaxed, mostly from a learned potential's proposal. Each element's binding energies are tied to one measured line, so the functionals' agreement on their size shows little, and it's their changes between members that test them. The runs have a frozen core, and on our test molecules r²SCAN's 2p shifts of Al, Si, P and S were on average 6 to 7% larger than all-electron PySCF's, by up to 0.6 eV, and some metals' were off by as large a share or more. A small shift whose initial- and final-state parts nearly cancel can be off by a larger one. A member with unlike atoms of an element gives the sort that its note names. Unless the quantity names an element, that atom can be of another element from one member to the next, as the one that binds comes first. Outside metals each face has its own zero, its vacuum level, so a change of binding energy between faces includes that of their potentials, and spectra wouldn't show it as it stands. Members can differ in their site and coverage, and their own records have the known errors."], "members": [{"member": "bare α-Al₂O₃(0001)", "note": "2p3/2 of Cl in SnCl4, bonded to Sn, and to Al of the surface; the mean of 2 at -1.98 and 1 at -1.14 in r²SCAN; counted from free SnCl4's Cl bonded to Sn; its own record has a doubt; its sort is unchecked against measurements", "r²SCAN": -1.7, "HSE06": -1.7, "PBEsol": -1.71}, {"member": "hydroxylated α-Al₂O₃(0001), with 15.3 bridging OH per nm²", "note": "2p3/2 of Cl in SnCl4, bonded to Sn; counted from free SnCl4's Cl bonded to Sn; its sort is unchecked against measurements", "r²SCAN": -3.95, "HSE06": -3.97, "PBEsol": -3.9}], "agreement": {"margin": 0.1, "all methods": {"on_each_member's_sign": {"agree": 2, "disagree": 0}, "on_each_pair's_order": {"agree": 1, "disagree": 0}}, "HSE06 against r²SCAN": {"on_each_member's_sign": {"agree": 2, "disagree": 0}, "on_each_pair's_order": {"agree": 1, "disagree": 0}, "mean_difference": -0.01, "mean_absolute_difference_as_percent_of_the_mean_size": 0.4, "mean_absolute_difference_in_changes_between_members_as_percent_of_their_mean_size": 0.9}, "PBEsol against r²SCAN": {"on_each_member's_sign": {"agree": 2, "disagree": 0}, "on_each_pair's_order": {"agree": 1, "disagree": 0}, "mean_difference": 0.02, "mean_absolute_difference_as_percent_of_the_mean_size": 1.1, "mean_absolute_difference_in_changes_between_members_as_percent_of_their_mean_size": 2.7}}}, {"quantity": "shift from the substrate's own line, of a surface atom that the species has changed, in eV", "methods_and_checks": ["Plane-wave PAW DFT in VASP 6.6.1, as the difference of total energies with and without a core hole, corrected on a surface for the hole's periodic images. Each functional takes the same structure, which r²SCAN+rVV10 in our DFT code relaxed, mostly from a learned potential's proposal. Each element's binding energies are tied to one measured line, so the functionals' agreement on their size shows little, and it's their changes between members that test them. The runs have a frozen core, and on our test molecules r²SCAN's 2p shifts of Al, Si, P and S were on average 6 to 7% larger than all-electron PySCF's, by up to 0.6 eV, and some metals' were off by as large a share or more. A small shift whose initial- and final-state parts nearly cancel can be off by a larger one. A member with unlike atoms of an element gives the sort that its note names. Unless the quantity names an element, that atom can be of another element from one member to the next, as the one that binds comes first. Outside metals each face has its own zero, its vacuum level, so a change of binding energy between faces includes that of their potentials, and spectra wouldn't show it as it stands. Members can differ in their site and coverage, and their own records have the known errors."], "members": [{"member": "bare α-Al₂O₃(0001)", "note": "1s of surface O bonded to 3 Al, and to Sn of the species; its own record has a doubt; its sort is unchecked against measurements", "r²SCAN": 0.95, "HSE06": 0.99, "PBEsol": 0.89}, {"member": "hydroxylated α-Al₂O₃(0001), with 15.3 bridging OH per nm²", "note": "1s of surface O bonded to H and 2 Al, and to Sn of the species; the mean of 2 at 1.55 and 1 at 2.08 in r²SCAN; its sort is unchecked against measurements", "r²SCAN": 1.73, "HSE06": 1.75, "PBEsol": 1.58}], "agreement": {"margin": 0.1, "all methods": {"on_each_member's_sign": {"agree": 2, "disagree": 0}, "on_each_pair's_order": {"agree": 1, "disagree": 0}}, "HSE06 against r²SCAN": {"on_each_member's_sign": {"agree": 2, "disagree": 0}, "on_each_pair's_order": {"agree": 1, "disagree": 0}, "mean_difference": 0.03, "mean_absolute_difference_as_percent_of_the_mean_size": 2.2, "mean_absolute_difference_in_changes_between_members_as_percent_of_their_mean_size": 2.6}, "PBEsol against r²SCAN": {"on_each_member's_sign": {"agree": 2, "disagree": 0}, "on_each_pair's_order": {"agree": 1, "disagree": 0}, "mean_difference": -0.105, "mean_absolute_difference_as_percent_of_the_mean_size": 7.8, "mean_absolute_difference_in_changes_between_members_as_percent_of_their_mean_size": 11.5}}}]}